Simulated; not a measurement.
{"formula": "PtIn6Ge2O9", "space_group": "Fm-3m", "property": "point defect", "of": {"defect": "Sb on Ge's site"}, "method": {"name": "HSE06 supercell at one k-point, with the atoms held where r²SCAN left them after a search in PBEsol, and corrected for its size", "program": "VASP 6.6.1, with our DFT code for the band gap and the permittivities, and pydefect 0.10.1 for the correction"}, "notes": ["Charges from +1 to −1 were calculated, in a supercell of 72 atoms whose images lie 10.1 Å apart. There, at one mean-value k-point, away from Γ, VASP relaxed ten defect structures with PBEsol, and then, with r²SCAN, the best at each charge that the defect held. A relaxation stops, often at its first step in the second functional, once it is predicted to gain under 4 meV more in the first or 8 meV in the second, and that gain is counted. One that runs out of steps may have up to 50 meV left. The size correction (after Kumagai and Oba) uses a static permittivity of 18.4.", "Only the nearest neighbours are listed, so longer bonds may be left out.", "In such a compound of Pt, HSE06's gap may be too wide as well as too narrow, and the levels' depths err with it.", "The remaining notes are on the crystal's structure and ground state.", "The gap of an oxide of Zn, Cd, In or tetravalent Sn in r²SCAN is often half the real one."], "structure": {"cell": {"a": 10.1}, "sites": [["Pt", "4a", 0, 0, 0], ["In", "24e", 0.2615, 0, 0], ["Ge", "8c", 0.25, 0.25, 0.25], ["O", "4b", 0.5, 0.5, 0.5], ["O", "32f", 0.3504, 0.3504, 0.3504]], "relaxed_in": "r²SCAN", "starting_structure": "a measured one from the Crystallography Open Database"}, "values": {"host_band_gap_eV": 2.55, "stable_charges": [1, -1], "transition_levels": [{"charges": "+1/-1", "above_valence_band_eV": 1.77, "below_conduction_band_eV": 0.77}]}, "ground_state": {"method": "r²SCAN", "program": "our DFT code", "energy_above_hull_meV_per_atom": 0, "magnetic_order": "none"}, "notes_on_the_results": {"notes": ["VASP then ran HSE06 on three of the defect's structures and on the perfect cell, with the atoms held. Those are the states that were stable in r²SCAN or might become so, and the hybrid hasn't tested any other charge. The valence-band top is the perfect cell's highest level, moved by r²SCAN's step from its k-point to the true top, and the gap of 2.5 eV is HSE06's by our DFT code. These values leave out spin–orbit coupling, which narrows the ground state's gap by 0.09 eV.", "As the Fermi level rises through the gap, the defect's charge goes from +1 to −1. (+1/−1) lies 1.77 eV above the valence-band top and 0.77 eV below the conduction-band bottom. It takes more than one electron at once (negative U), and there the charge 0 lies 0.15 eV higher.", "Counting from the valence-band top, the study from r²SCAN's energies, in the same gap, has (+1/−1) at 1.74 eV.", "At a charge of +1, it has 4 O at 1.88 Å, where Ge had 4 O at 1.76 Å. At a charge of −1, it has 4 O at 2.01 to 2.04 Å, where Ge had 4 O at 1.76 Å, and lies 0.4 Å off the site."], "on_the_method": {"known_error": "Twenty donors' levels were 0.13 eV from measured ones on average, but the eight deeper than 0.1 eV were 0.3 off and the worst 1.2."}}, "run_times": {"this_property": ["Our DFT code, r²SCAN single point (18 atoms, 4×4×4 k-mesh): 7 s on 4 vCPUs (AMD EPYC 9R45).", "Our DFT code, HSE06 single point with band energies (18 atoms, 4×4×4 k-mesh, bands at 1 k-point): 59 s on 16 vCPUs (AMD EPYC).", "Our DFT code, r²SCAN single point with band energies (18 atoms, 4×4×4 k-mesh, bands at 4 k-points): 13 s on 4 vCPUs (Intel Xeon Platinum 8259CL).", "Our DFT code, r²SCAN DFPT Γ-point phonons, permittivity and Born charges with their ground state (18 atoms, 4×4×4 k-mesh, further k-points of its own for the field's response): 40 s on 16 vCPUs (AMD EPYC).", "pydefect, finite-size charge corrections, 11 runs: 2 to 3 s each on 4 vCPUs (AMD EPYC), summing to 25 s.", "Its runs, timed or not, include those on the perfect crystal, and the semilocal search for the defect's structures."]}}